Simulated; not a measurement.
{"conductor": "Mo (bcc)", "grain_boundary": "asymmetric 48.9° boundary (1 -4 0)/(-10 -2 7) (Σ51)", "guest": "O", "series": ["One O atom in each repeat of the asymmetric 48.9° boundary (1 -4 0)/(-10 -2 7) (Σ51) of Mo (bcc)"], "method_of_the_energies": "Plane-wave PAW DFT in our DFT code, at 0 K, without vibrations or spin–orbit coupling. The periodic cell has 257 atoms, and two boundaries about 17 Å apart, which an inversion makes alike. r²SCAN relaxed its atoms (to 0.015 eV/Å, on a coarser mesh, and without the program's test for saddles) and its third vector. The energies are single points on a mesh of 16 k-points in the whole zone, in a single layer along the normal, with a Gaussian smearing of 0.15 eV extrapolated to none, and with the search for lower electronic states on. Those in PBEsol and RPBE are on r²SCAN's structures, scaled evenly to each method's own bulk volume. The plane waves fade out smoothly around 540 eV in r²SCAN, 510 eV in PBEsol and 510 eV in RPBE. The segregation energy is the cost of moving the guest to the boundary from the perfect crystal, so a negative one favours the boundary. In the perfect crystal the guest has the lowest of 3 forms that r²SCAN relaxed, in holes that a learned potential proposed or in an atom's place. That cell is fixed, and has 144 sites and 64 k-points. Any of the host's atoms that are gained or lost count at the bulk's energy. The clean boundary has the same cutoffs and k-points.", "method_of_the_resistance": "Landauer transmission at zero bias between two semi-infinite perfect crystals, from plane-wave PAW DFT in our DFT code, in r²SCAN, PBEsol and LAK (the meta-GGA of Lebeda, Aschebrock and Kümmel), all on one structure. The junction's potential comes from a slab of 364 atoms, with about 15 Å or more of each crystal, k-points that span 38 Å or more, a Gaussian smearing of 0.1 eV and no search for lower electronic states. Each crystal's potential comes from a bulk run of its own. The plane waves fade out smoothly around 540 eV in r²SCAN, 510 eV in PBEsol and 570 eV in LAK. The conductance per area, G, is averaged over the electrons' energies at 300 K, with the atoms at rest, and is summed over 42 inequivalent k-points in r²SCAN, on a fixed mesh of 10×8. With G₁ and G₂ the perfect crystals' ballistic conductances, the specific resistance is 1/G − (1/G₁ + 1/G₂)/2, a formula that takes the arriving electrons' directions to be randomised. 1 fΩ m² is 10⁻¹⁵ Ω m². The junction is one boundary of the periodic cell, cut midway to the next on each side, and not relaxed again. The program's second, refined self-consistent run was left out.", "structure_found_by": "The clean boundary is the lowest that r²SCAN relaxed after a search on learned potentials. The learned potential PET-MAD relaxed one O atom in each of 209 of the boundary's holes, which gave 121 unlike sites that lie within 4 Å of its plane and beside a disturbed atom. This series takes that potential's three lowest, and others spread evenly over its ranks. This one was number 115 from the lowest, and r²SCAN relaxed it, with no annealing. The guests repeat with the cell.", "tests": "For three lone O and C atoms at such boundaries in Ru and Cu, finer meshes at the boundary changed the segregation energy by at most 0.025 eV (2.5%). A finer sum over k-points, with 15 Å of each crystal in place of 11, changed the added resistance by at most 3% of itself. Thicker grains weren't tested with a guest. Without one, grains about 1.7 times as thick changed the resistance by 7% in MoSi2, by 4% in Cu and by under 2% in seven other conductors. On 15 ordered grain boundaries in 11 conductors, 25 Å of each crystal in the slab changed the resistance by at most 0.5%. As a second code, SIESTA with TBtrans repeated 21 of our smaller general boundaries and faults in PBEsol, on the same structures and by the same formula. Of those, 9 had guests, and all were drawn at random. Our DFT code's whole resistance differed from SIESTA's by a median 0.9%, and by at most 19%.", "lab_check": "We found no usable measurement of what a known amount of an impurity adds to a boundary's resistance. On elemental metals' clean boundaries this method missed its lab check, as in earlier studies, since real polycrystals resisted up to several times as much. These energies haven't been compared with measurements.", "geometry": {"chosen": "At random, from the boundaries with unlike planes on the two sides that fit a small periodic cell, are turned by over 15° and lie over 10° from a symmetric one, leaving out those near Σ3 to Σ11. It stands for a general boundary, but isn't a draw from a real film's.", "lower grain": {"plane": "(1 -4 0)", "along_x": "[0 0 -1]"}, "upper grain": {"plane": "(-10 -2 7)", "along_x": "[-1 -2 -2]"}, "disorientation_deg": 48.9, "that_smallest_equivalent_rotation's_axis_from_the_boundary's_normal_deg": 46, "sigma": 51, "largest_strain_of_either_grain_in_the_plane_percent": 0.0, "r²SCAN_lattice_constants_A": [3.151, 3.151, 3.151]}, "guests_per_nm2": 0.81, "segregation_energy_eV": {"r²SCAN": -0.42, "PBEsol": -0.5, "RPBE": -0.45}, "resistance": {"r²SCAN": {"specific_resistance_fOhm_m2": 1.06, "conductance_per_fOhm_m2": 0.532, "perfect_crystal's_ballistic_conductance_per_fOhm_m2": {"lower grain": 1.24, "upper grain": 1.18}, "percent_of_channels_reflected": {"lower grain": 57.2, "upper grain": 55.1}, "percent_that_must_reflect_for_want_of_a_channel_at_the_same_wavevector_of_this_cell": {"lower grain": 9.0, "upper grain": 4.0}, "change_in_the_resistance_on_every_other_k_point_percent": 0.1}, "PBEsol": {"specific_resistance_fOhm_m2": 1.01, "conductance_per_fOhm_m2": 0.553, "perfect_crystal's_ballistic_conductance_per_fOhm_m2": {"lower grain": 1.28, "upper grain": 1.22}, "percent_of_channels_reflected": {"lower grain": 57.0, "upper grain": 54.8}, "percent_that_must_reflect_for_want_of_a_channel_at_the_same_wavevector_of_this_cell": {"lower grain": 9.0, "upper grain": 4.0}, "change_in_the_resistance_on_every_other_k_point_percent": 0.7}, "LAK": {"specific_resistance_fOhm_m2": 1.11, "conductance_per_fOhm_m2": 0.509, "perfect_crystal's_ballistic_conductance_per_fOhm_m2": {"lower grain": 1.2, "upper grain": 1.14}, "percent_of_channels_reflected": {"lower grain": 57.4, "upper grain": 55.4}, "percent_that_must_reflect_for_want_of_a_channel_at_the_same_wavevector_of_this_cell": {"lower grain": 9.0, "upper grain": 4.0}, "change_in_the_resistance_on_every_other_k_point_percent": 0.0}}, "its_range_across_methods_as_percent_of_their_mean": 9.3, "resistivity_that_one_such_boundary_across_a_line_every_10_nm_would_add_uOhm_cm": {"r²SCAN": 10.6, "PBEsol": 10.1, "LAK": 11.1}, "the_clean_boundary": {"r²SCAN_energy_J_m2": 2.24, "specific_resistance_fOhm_m2": {"r²SCAN": 1.02, "PBEsol": 0.982, "LAK": 1.07}}, "added_resistance": {"fOhm_m2": {"r²SCAN": 0.036, "PBEsol": 0.028, "LAK": 0.043}, "as_percent_of_the_clean": {"r²SCAN": 3.6, "PBEsol": 2.9, "LAK": 4.0}, "agreement": "Every method has the resistance rise.", "fOhm_m2_on_every_other_k_point": {"r²SCAN": 0.031, "PBEsol": 0.023, "LAK": 0.035}}, "the_boundary": {"about": "In r²SCAN, against the perfect crystal with as many atoms. An atom is disturbed if its dozen or so nearest neighbours lie, as a root mean square, over 0.27 Å from their places on either side. Those counts, the distances and the holes are of the host's atoms alone. A guest's neighbours reach to 1.25 times its shortest bond to another element, allowing for the atoms' sizes.", "guests": [{"height_over_the_boundary's_plane_A": -2.4, "neighbours_A": [["Mo", 2.02], ["Mo", 2.07], ["Mo", 2.15], ["Mo", 2.16], ["Mo", 2.19], ["Mo", 2.42]], "Voronoi_volume_A3": 10.5, "Bader_charge_e": -1.26}], "the_guest_in_the_bulk": {"sort": "an added atom", "neighbours_A": [["Mo", 1.94], ["Mo", 1.94], ["Mo", 2.12], ["Mo", 2.2], ["Mo", 2.28], ["Mo", 2.42]], "Voronoi_volume_A3": 9.8, "Bader_charge_e": -1.28}, "farthest_that_a_host_atom_moved_A": 0.82, "with_the_guests": {"repeat's_area_A2": 122.8, "excess_volume_A3_per_A2": 0.29, "disturbed_atoms_per_nm2": 36.6, "thickness_of_their_layer_A": 7.5, "change_in_pairs_within_3.8_A_per_nm2": {"Mo–Mo": -10.6}, "shortest_distances_A": {"Mo–Mo": {"here": 2.43, "in_the_bulk": 2.73}}, "roomiest_hole's_distance_to_its_atoms_A": {"here": 2.18, "in_the_bulk": 1.76}}, "clean": {"repeat's_area_A2": 122.8, "excess_volume_A3_per_A2": 0.25, "disturbed_atoms_per_nm2": 34.2, "thickness_of_their_layer_A": 6.2, "change_in_pairs_within_3.8_A_per_nm2": {"Mo–Mo": -9.0}, "shortest_distances_A": {"Mo–Mo": {"here": 2.43, "in_the_bulk": 2.73}}, "roomiest_hole's_distance_to_its_atoms_A": {"here": 2.2, "in_the_bulk": 1.76}}}, "structure": {"repeat_in_the_plane_A": [[9.4523, 0.0, 0.0], [0.0, 12.991, 0.0]], "lower_crystal": {"fills_the_heights_below_A": 0.0, "vectors_A": [[-3.1508, 0.0, 0.0], [0.0, -12.991, 0.0], [1.5754, -4.9671, 0.3821]], "atoms_A": [["Mo", 2.363, 8.979, -0.191]]}, "atoms_between_A": [["Mo", 7.084, 4.009, 0.185], ["Mo", 3.938, 4.008, 0.188], ["Mo", 0.784, 4.005, 0.2], ["Mo", 8.665, 12.038, 0.573], ["Mo", 5.514, 12.038, 0.58], ["Mo", 2.365, 12.036, 0.582], ["Mo", 7.097, 7.071, 0.934], ["Mo", 0.791, 7.078, 0.938], ["Mo", 3.943, 7.073, 0.95], ["Mo", 2.356, 2.103, 1.339], ["Mo", 5.511, 2.1, 1.348], ["Mo", 8.656, 2.093, 1.363], ["Mo", 0.787, 10.137, 1.7], ["Mo", 3.937, 10.134, 1.716], ["Mo", 7.09, 10.132, 1.718], ["Mo", 2.369, 5.164, 2.097], ["Mo", 8.659, 5.145, 2.105], ["Mo", 5.503, 5.156, 2.115], ["Mo", 7.089, 0.191, 2.491], ["Mo", 3.943, 0.19, 2.493], ["Mo", 0.78, 0.192, 2.497], ["Mo", 5.543, 8.22, 2.849], ["Mo", 8.668, 8.226, 2.856], ["Mo", 2.367, 8.22, 2.857], ["Mo", 3.935, 3.257, 3.236], ["Mo", 7.087, 3.25, 3.25], ["Mo", 0.766, 3.249, 3.261], ["Mo", 8.643, 11.285, 3.619], ["Mo", 2.358, 11.279, 3.65], ["Mo", 5.5, 11.26, 3.656], ["Mo", 7.106, 6.299, 3.942], ["Mo", 0.765, 6.297, 3.955], ["Mo", 3.99, 6.31, 4.007], ["Mo", 2.34, 1.344, 4.388], ["Mo", 5.513, 1.329, 4.391], ["Mo", 8.655, 1.319, 4.443], ["Mo", 0.796, 9.39, 4.694], ["Mo", 3.956, 9.375, 4.761], ["Mo", 7.066, 9.347, 4.78], ["Mo", 2.365, 4.412, 5.072], ["Mo", 5.553, 4.413, 5.207], ["Mo", 8.617, 4.425, 5.223], ["Mo", 3.953, 12.403, 5.561], ["Mo", 7.071, 12.44, 5.563], ["Mo", 0.79, 12.433, 5.564], ["O", 4.212, 7.513, 5.825], ["Mo", 2.195, 7.418, 5.833], ["Mo", 8.606, 7.448, 5.918], ["Mo", 3.955, 2.446, 6.203], ["Mo", 7.074, 2.48, 6.256], ["Mo", 0.659, 2.483, 6.327], ["Mo", 6.11, 6.986, 6.455], ["Mo", 8.606, 10.505, 6.549], ["Mo", 5.433, 10.475, 6.727], ["Mo", 2.349, 10.658, 6.794], ["Mo", 0.782, 5.642, 6.972], ["Mo", 3.977, 5.531, 7.194], ["Mo", 2.5, 0.618, 7.406], ["Mo", 5.499, 0.605, 7.547], ["Mo", 0.887, 8.686, 7.564], ["Mo", 8.759, 0.423, 7.622], ["Mo", 3.949, 8.525, 7.707], ["Mo", 2.395, 3.599, 7.825], ["Mo", 7.293, 5.364, 7.909], ["Mo", 7.091, 8.629, 8.073], ["Mo", 5.35, 3.467, 8.152], ["Mo", 6.799, 11.576, 8.459], ["Mo", 7.9, 2.63, 8.749], ["Mo", 9.081, 10.494, 9.12], ["Mo", 9.174, 7.256, 9.138], ["Mo", 0.397, 4.671, 9.329], ["Mo", 0.984, 2.039, 9.386], ["Mo", 1.562, 12.368, 9.42], ["Mo", 2.606, 7.074, 9.519], ["Mo", 2.16, 9.768, 9.633], ["Mo", 3.71, 1.75, 9.775], ["Mo", 4.189, 12.124, 9.776], ["Mo", 5.29, 6.759, 9.961], ["Mo", 3.218, 4.492, 9.978], ["Mo", 4.846, 9.452, 9.983], ["Mo", 6.326, 1.325, 10.415], ["Mo", 5.856, 4.081, 10.514], ["Mo", 7.411, 9.042, 10.812], ["Mo", 6.905, 11.697, 10.896], ["Mo", 7.802, 6.275, 10.94], ["Mo", 8.408, 3.614, 11.149], ["Mo", 8.934, 0.925, 11.174], ["Mo", 0.549, 8.601, 11.458], ["Mo", 0.084, 11.309, 11.464], ["Mo", 1.073, 5.954, 11.599], ["Mo", 1.62, 3.24, 11.754], ["Mo", 2.166, 0.591, 11.807], ["Mo", 2.722, 10.911, 11.929], ["Mo", 3.222, 8.214, 12.004], ["Mo", 3.722, 5.61, 12.191], ["Mo", 4.245, 2.858, 12.333], ["Mo", 4.747, 0.231, 12.388], ["Mo", 5.271, 10.521, 12.552], ["Mo", 5.799, 7.866, 12.632], ["Mo", 6.321, 5.196, 12.855], ["Mo", 6.844, 2.479, 12.972], ["Mo", 7.377, 12.84, 13.14], ["Mo", 7.924, 10.113, 13.275], ["Mo", 8.434, 7.471, 13.354], ["Mo", 8.957, 4.789, 13.495], ["Mo", 0.041, 2.105, 13.614], ["Mo", 0.578, 12.44, 13.76], ["Mo", 1.118, 9.744, 13.867], ["Mo", 1.613, 7.087, 13.982], ["Mo", 2.142, 4.412, 14.121], ["Mo", 2.67, 1.731, 14.245], ["Mo", 3.201, 12.055, 14.35], ["Mo", 3.719, 9.378, 14.477], ["Mo", 4.234, 6.719, 14.607], ["Mo", 4.759, 4.039, 14.742], ["Mo", 5.28, 1.359, 14.878], ["Mo", 5.807, 11.677, 14.989], ["Mo", 6.327, 8.998, 15.117], ["Mo", 6.863, 6.333, 15.247], ["Mo", 7.388, 3.648, 15.395], ["Mo", 7.919, 0.976, 15.527], ["Mo", 8.444, 11.283, 15.649], ["Mo", 8.97, 8.608, 15.781], ["Mo", 0.039, 5.942, 15.9], ["Mo", 0.564, 3.272, 16.038], ["Mo", 1.098, 0.595, 16.162], ["Mo", 1.614, 10.909, 16.282], ["Mo", 2.141, 8.234, 16.406], ["Mo", 2.664, 5.561, 16.534]], "upper_crystal": {"fills_the_heights_above_A": 16.597, "vectors_A": [[9.4523, 0.0, 0.0], [0.0, 12.991, 0.0], [0.5251, -2.6746, 0.1274]], "atoms_A": [["Mo", 2.664, 5.561, 16.534]]}}, "run_times": ["relaxations of the guest in the boundary's holes, on the learned potential PET-MAD (257 atoms): 922 s on 32 vCPUs (AMD EPYC).", "r²SCAN relaxation of the boundary with its guest, in our DFT code (257 atoms): 29 s on one H200.", "r²SCAN single points of the grains' perfect crystals, in our DFT code, 2 runs (1 atoms): 8 to 14 s each on one H200.", "r²SCAN relaxation of the clean boundary, in our DFT code (255 atoms): 17 s on one H200.", "relaxations of the guest in the perfect crystal's holes, on the learned potential PET-MAD (145 atoms): 72 s on 32 vCPUs (AMD EPYC).", "r²SCAN relaxation of the guest in the perfect crystal, in our DFT code, 3 runs (144 to 145 atoms): 22 to 33 s each on one H200.", "r²SCAN single point of the perfect supercell, in our DFT code, 2 runs (144 atoms): 8 to 79 s each on one H200.", "r²SCAN single point of the guest in the perfect crystal, in our DFT code (145 atoms): 90 s on one H200.", "PBEsol relaxation of the bulk, in our DFT code (1 atoms): 7 s on 16 vCPUs (AMD EPYC).", "PBEsol single point of the guest in the perfect crystal, in our DFT code (145 atoms): 57 s on one H200.", "PBEsol single point of the perfect supercell, in our DFT code (144 atoms): 38 s on one H200.", "RPBE relaxation of the bulk, in our DFT code (1 atoms): 9 s on 16 vCPUs (AMD EPYC).", "RPBE single point of the guest in the perfect crystal, in our DFT code (145 atoms): 58 s on one H200.", "RPBE single point of the perfect supercell, in our DFT code (144 atoms): 38 s on one H200.", "r²SCAN single point of the bicrystal with its guests, in our DFT code (257 atoms): 137 s on one H200.", "PBEsol single point of the bicrystal with its guests, in our DFT code (257 atoms): 82 s on one H200.", "PBEsol single points of the grains' perfect crystals, in our DFT code (1 atoms): 10 s on one H200.", "RPBE single point of the bicrystal with its guests, in our DFT code (257 atoms): 76 s on one H200.", "RPBE single points of the grains' perfect crystals, in our DFT code (1 atoms): 11 s on one H200.", "r²SCAN single point of the bicrystal, in our DFT code (255 atoms): 132 s on one H200.", "PBEsol single point of the bicrystal, in our DFT code (255 atoms): 97 s on one H200.", "RPBE single point of the bicrystal, in our DFT code (255 atoms): 71 s on one H200.", "r²SCAN transmission in our DFT code, 2 runs (363 to 364 atoms): 380 to 387 s each on one H200.", "PBEsol transmission in our DFT code, 2 runs (363 to 364 atoms): 322 to 334 s each on one H200.", "LAK transmission in our DFT code, 2 runs (363 to 364 atoms): 389 to 399 s each on one H200.", "r²SCAN relaxation of the boundary with its guests taken out again, in our DFT code (255 atoms): 28 s on one H200."]}